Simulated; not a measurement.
{"series": "MoO2* → MoO* + O* on tetragonal MoSi₂(112)", "what_changes": "the layer that covers the face", "about": "These values are gathered from the members' own records, and the series may have further members that aren't given here. A pair of members is compared in the methods that have both. The methods disagree on it if two put it in opposite orders, each by more than any stated margin, and it's otherwise too close to tell if one is within that margin. Signs are counted likewise. A percentage is null where the mean size is within the margin. Agreement between methods doesn't show that they're right.", "quantities": [{"quantity": "the top above the reactants, in eV", "methods_and_checks": ["Plane-wave PAW DFT. rev-vdW-DF2 made the structures and vibrations, from starts that learned potentials proposed, and r²SCAN+rVV10, optB88-vdW and RPBE are single points on those structures. optB88-vdW is close kin to rev-vdW-DF2, so their agreement shows little. RPBE has no dispersion, so it binds large fragments too weakly, to the slab and to each other. A star marks what is adsorbed. Energies are electronic, with no zero-point energy unless they say so. PET-MAD ran with D3 dispersion. A covered cell keeps its whole layer, and no barrier to getting through that is counted. Against 15 barriers of small molecules on Ru, Rh, Ir and NiAl, derived from measurements (three are those of functionals that match molecular beams, one of them RPBE), the mean absolute error was 0.41 eV (46% of the mean size) in rev-vdW-DF2, 0.50 (55%) in r²SCAN+rVV10, 0.35 (39%) in optB88-vdW and 0.16 (18%) in RPBE. On average rev-vdW-DF2 put the 7 from the gas 0.56 eV (77%) too low, the 5 splittings on the surface 0.29 eV (31%) too low and the 3 recombinations 0.28 eV (22%) too high. In rev-vdW-DF2, 29 differences between them of over 0.2 eV (0.87 on average) were 58% off, and 86% had the right sign. So rev-vdW-DF2 missed our pass mark (0.2 eV and 25%, with differences under 50% off and 85% right in sign). RPBE met it. Trends between faces are barely tested. No measured case had a halogen, a precursor or a large ligand, or was on Mo or a silicide. That check is of clean faces. Among spectators only two values were checked, water's binding among O on Ru and CO's barrier to burning among O on Rh (with 0.44 of a layer, against the measured 0.5), and the mean absolute error was 0.18 eV (20% of the mean size) in rev-vdW-DF2, 0.33 (37%) in r²SCAN+rVV10, 0.18 (21%) in optB88-vdW and 0.27 (30%) in RPBE. These are too few for a pass."], "members": [{"member": "none", "rev-vdW-DF2": 1.18, "r²SCAN+rVV10": 1.35, "optB88-vdW": 1.17, "RPBE": 1.38}, {"member": "O*, 15 in the cell, or 12.1 a nm²", "note": "Its own record lists doubts. ", "rev-vdW-DF2": 1.15, "r²SCAN+rVV10": 1.09, "optB88-vdW": 1.2, "RPBE": 1.25}, {"member": "Si*, 21 in the cell, or 16.9 a nm²", "note": "Its own record lists doubts. ", "rev-vdW-DF2": 0.32, "r²SCAN+rVV10": 0.42, "optB88-vdW": 0.33, "RPBE": 0.37}], "agreement": {"margin": 0.05, "all methods but RPBE": {"on_each_member's_sign": {"agree": 3, "disagree": 0}, "on_each_pair's_order": {"agree": 2, "disagree": 0, "too_close_to_tell": 1}}, "all methods": {"on_each_member's_sign": {"agree": 3, "disagree": 0}, "on_each_pair's_order": {"agree": 2, "disagree": 0, "too_close_to_tell": 1}}, "r²SCAN+rVV10 against rev-vdW-DF2": {"on_each_member's_sign": {"agree": 3, "disagree": 0}, "on_each_pair's_order": {"agree": 2, "disagree": 0, "too_close_to_tell": 1}, "mean_difference": 0.07, "mean_absolute_difference_as_percent_of_the_mean_size": 12.5, "mean_absolute_difference_in_changes_between_members_as_percent_of_their_mean_size": 26.7}, "optB88-vdW against rev-vdW-DF2": {"on_each_member's_sign": {"agree": 3, "disagree": 0}, "on_each_pair's_order": {"agree": 2, "disagree": 0, "too_close_to_tell": 1}, "mean_difference": 0.0167, "mean_absolute_difference_as_percent_of_the_mean_size": 2.6, "mean_absolute_difference_in_changes_between_members_as_percent_of_their_mean_size": 7.0}, "RPBE against rev-vdW-DF2": {"on_each_member's_sign": {"agree": 3, "disagree": 0}, "on_each_pair's_order": {"agree": 2, "disagree": 0, "too_close_to_tell": 1}, "mean_difference": 0.117, "mean_absolute_difference_as_percent_of_the_mean_size": 13.2, "mean_absolute_difference_in_changes_between_members_as_percent_of_their_mean_size": 17.4}}}]}